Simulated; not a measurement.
{"formula": "NbB2", "space_group": "P6/mmm", "property": "relaxed structure and ground state", "method": {"name": "r²SCAN", "program": "ABINIT 10.8.3", "in_general": "The crystal is relaxed with density functional theory in ABINIT, a plane-wave PAW code, using r²SCAN, a meta-GGA functional, with spin. DFT starts from a learned potential's guess (PET-MAD or PET-OMat) where that lies near the starting structure, and from the starting structure too where the guess goes far. A few collinear magnetic orders are tried wherever a moment survives, and the relaxation keeps the starting symmetry unless such an order lowers it. All this is at 0 K, for perfectly ordered crystals, without zero-point energy, spin–orbit coupling, a Hubbard U or long-range dispersion forces. ABINIT's PAW files are the JTH set, which was made with PBE."}, "structure": {"cell": {"a": 3.103, "c": 3.318}, "sites": [["Nb", "1a", 0, 0, 0], ["B", "2d", "1/3", "2/3", 0.5]], "relaxed_in": "r²SCAN", "starting_structure": "a calculated one from the Materials Project", "before_relaxation": {"space_group": "P6/mmm", "cell": {"a": 3.111, "c": 3.345}, "sites": [["Nb", "1a", 0, 0, 0], ["B", "2d", "1/3", "2/3", 0.5]]}}, "values": {"volume_Å3_per_atom": 9.22, "density_g_per_cm3": 6.87, "formation_energy_eV_per_atom": -0.76, "band_gap_eV": 0.0, "magnetic_order": "none"}, "notes_on_the_results": {"notes": ["Relaxed NbB₂: space group P6/mmm, 3 atoms in the primitive cell, 9.22 Å³ per atom, 6.87 g/cm³", "Neighbours: Nb has 12 B at 2.44 Å and 8 Nb (6 at 3.10 and 2 at 3.32 Å). B has 3 B at 1.79 Å and 6 Nb at 2.44 Å.", "Formation energy: −0.760 eV per atom, from bcc Nb (space group Im-3m) and α-rhombohedral B (space group R-3m).", "Magnetism: no moments. No lower state came from starting with parallel spins.", "Band gap (r²SCAN): none, so it is a metal. The density of states at the Fermi level, averaged over about 0.1 eV, is 0.33 per eV per atom."]}, "run_times": {"this_calculation": ["ABINIT, r²SCAN single point, 3 runs (3 atoms, light settings): from 12 s (10×10×10 k-mesh) to 23 s (10×10×10 k-mesh, spin-polarised) on 16 vCPUs (AMD EPYC), summing to 53 s.", "The learned potential PET-OMat, finite-difference Hessian to precondition DFT's relaxation, 2 runs (3 atoms): 8 to 9 s each on 4 vCPUs (Intel Xeon).", "ABINIT, r²SCAN relaxation, 2 runs (3 atoms): 38 s (900 k-points, 3 steps) and 58 s (4,624 k-points, 2 steps) on 16 vCPUs (AMD EPYC).", "ABINIT, r²SCAN single point with band energies (3 atoms, 2,028 k-points, bands at 317 k-points): 21 s on 16 vCPUs (AMD EPYC).", "Together these used 46 vCPU-minutes."]}}